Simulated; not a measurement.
{"formula": "Sr3Cu4Al2", "space_group": "C2/m", "property": "electric field gradients and quadrupole couplings", "method": {"name": "r²SCAN", "program": "dft", "known_error": "In our tests on 74 crystals, 83 quadrupole couplings of various elements lay typically 10% from the measured ones, and within 25% four times in five, though small ones can be far off."}, "notes": ["The gradients are for atoms at rest. Vzz is the tensor's principal value of largest size. A coupling is the size of eQVzz/h, for the isotope's tabulated quadrupole moment Q (Stone, IAEA, INDC(NDS)-0833, 2021). A site's number counts its element's sites in the structure's order."], "caution": "Some of these results are doubtful; see the notes after them.", "structure": {"cell": {"a": 11.249, "b": 4.343, "c": 8.587, "beta": 101.8}, "sites": [["Sr", "2a", 0, 0, 0], ["Sr", "4i", 0.3772, 0, 0.6159], ["Cu", "4i", 0.0917, 0, 0.6521], ["Cu", "4i", 0.249, 0, 0.9192], ["Al", "4i", 0.3243, 0, 0.2096]], "relaxed_in": "r²SCAN", "starting_structure": "a calculated one from the Alexandria database"}, "values": {"sites": {"Sr1": {"Vzz_1e21_V_per_m2": -8.12, "asymmetry": 0.33, "isotope": "87Sr", "quadrupole_coupling_size_MHz": 59.9, "highest_NQR_line_MHz": 9.89}, "Sr2": {"Vzz_1e21_V_per_m2": -3.72, "asymmetry": 0.87, "isotope": "87Sr", "quadrupole_coupling_size_MHz": 27.4, "highest_NQR_line_MHz": 4.27}, "Cu1": {"Vzz_1e21_V_per_m2": 5.56, "asymmetry": 0.4, "Vzz_axis": "at 89° to its shortest bond (to Al)", "isotope": "63Cu", "quadrupole_coupling_size_MHz": 29.6, "highest_NQR_line_MHz": 15.2}, "Cu2": {"Vzz_1e21_V_per_m2": 5.63, "asymmetry": 0.44, "Vzz_axis": "at 79° to its shortest bond (to Al)", "isotope": "63Cu", "quadrupole_coupling_size_MHz": 29.9, "highest_NQR_line_MHz": 15.4}, "Al": {"Vzz_1e21_V_per_m2": 2.28, "asymmetry": 0.33, "isotope": "27Al", "quadrupole_coupling_size_MHz": 8.08, "highest_NQR_line_MHz": 2.37}}}, "ground_state": {"method": "r²SCAN", "program": "dft", "energy_above_hull_meV_per_atom": 35, "magnetic_order": "none"}, "notes_on_the_results": {"notes": ["By Löwdin's projections, Cu1's d orbitals hold 9.75 electrons, and dxy + dx²−y² − (dxz + dyz)/2 − dz² is −0.02, with z along the axis of Vzz; Cu2's d orbitals hold 9.74 electrons, and dxy + dx²−y² − (dxz + dyz)/2 − dz² is −0.05, with z along the axis of Vzz. These counts move charge from anions to cations, so they compare only between sites with like neighbours, and to about 0.03 electron. A positive imbalance makes Vzz more positive, but uneven p orbitals, which aren't counted, often outweigh it.", "At Sr1, Sr2 and Al, a coarser mesh of k-points may change the gradient by up to a quarter, or by 0.04 × 10²¹ V/m² where it is small.", "Where the asymmetry is near 1, Vzz's sign and axis say little."]}, "run_times": {"this_property": ["r²SCAN single point with electric field gradients, 2 runs (9 atoms): 19 s (960 k-points) and 41 s (1,920 k-points) on 16 vCPUs (AMD EPYC).", "r²SCAN single point (9 atoms, 480 k-points): 16 s on 16 vCPUs (AMD EPYC).", "Together these used 20 vCPU-minutes."]}}